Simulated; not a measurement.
{"material": "amorphous SiO₂/largely crystalline HfO₂ with an oxide layer of 75% Na and 25% Dy", "family": "dipole layers between amorphous silica and largely crystalline hafnia", "design": {"dopant": "Na", "codopant": "Dy", "share": 25}, "added_cations_1e14_per_cm2": {"Dy": 1.81, "Na": 5.44}, "method": "Learned potentials made this structure. NEP89 quenched the two films, and PET-MAD relaxed them, and then, with every mass set to 25 u, melted the middle of the stack at 5000 K, held it at 3200 K for 4.5 ps, cooled it to 1400 K in 9 ps and then to 100 K, and relaxed it. r²SCAN in our DFT code at 500 eV (PAW, Γ point, dipole correction) then relaxed it for up to 12 steps, towards 0.12 eV/Å. Atoms tagged 0 stayed where the potentials put them, and those tagged 2 moved as one body. The undoped stacks' and crystalline oxides' values were calculated beforehand in our DFT code, with the same PAW files. A threshold shift is the vacuum step of a blank, which is the same stack with a layer of HfO₂, less this stack's. The learned potential is poor for open 4f shells, so it melted Y in place of Dy, and only the DFT relaxation tells the two apart. There Dy is trivalent, with its 4f electrons held in the core, so their levels are left out of the gap.", "check_against_measurements": "This method missed its check: for six elements, differences between mean shifts were 0.32 V off, where 0.25 was allowed and predicting no change gives 0.44. That supports a large change's direction, and not its size. The other quantities are unchecked. Measured with Dy alone, in other stacks: about −0.25 V from a 1 nm cap, of which an unknown share reached the interface (Van Elshocht et al., Journal of Vacuum Science and Technology B 27, 209, 2009). No measured shift was compared for Na.", "limits": "There is no silicon channel, gate metal or fixed charge, and the layer was put at the interface by hand. The potentials have no explicit long-range electrostatics. PET-MAD's energies favour large dipoles more than r²SCAN's do, so it probably exaggerates differences between layers. The slab's free faces can set its gap. The melt's height is fixed by an assumed volume for each oxide, which the added thickness mostly repeats.", "note": "This is one small glass. Its step scatters from glass to glass by 0.6 to 1.2 V, depending on the layer, so only the mean of many is a prediction. A state's shares are as our DFT code divides it among the atoms, and another division would give other shares.", "caution": "Some of these results are doubtful; see the notes after them.", "zero_of_the_shifts": "The blank only adds HfO₂ to HfO₂, which should shift nothing, yet its vacuum step lies 0.26 ± 0.05 V from that of the stack with no layer, for an unknown cause. So the zero of these shifts is unsure by about that much, and those from the blank were mostly more negative than the measured ones.", "threshold_shift_of_all_cells_V": {"mean": -1.34, "standard_error": 0.082, "cells": 127, "mean_from_the_stack_with_no_layer": -1.087}, "r2SCAN": {"vacuum_step_hafnia_less_silica_eV": -0.097, "slab_gap_eV": 3.99, "highest_filled_state_shares": {"O": 0.95, "Si": 0.0, "Hf": 0.05, "Dy": 0.0, "Na": 0.0}, "lowest_empty_state_shares": {"O": 0.61, "Si": 0.27, "Hf": 0.02, "Dy": 0.01, "Na": 0.09}, "threshold_shift_V": -1.255, "largest_force_left_eV_per_angstrom": 0.092, "dopants": {"Dy": {"effective_coordination_number": 4.98, "oxygen_bond_angstrom": 2.24, "share_of_its_oxygens_on_Si": 0.44, "share_of_its_oxygens_on_Hf": 0.56}, "Na": {"effective_coordination_number": 4.54, "oxygen_bond_angstrom": 2.414, "share_of_its_oxygens_on_Si": 0.48, "share_of_its_oxygens_on_Hf": 0.56}}, "Si_O_Si_bridges": 44, "oxygens_on_one_Si": 8, "O_O_bonds": 0}, "structure_from_the_learned_potentials": {"cell_angstrom": [10.5, 10.5, 28.0], "elements": "O O O O Si O O Si O Si O Si O O O O O Si Si O O Si Si Si O Si O O O Si O O O Si Si O O O Si O Si O O Si O Si O O Si O O O O O Si O O O O O O Si O Si Si O O O Si O O Si O O Hf O O O O O Hf O Hf Hf O O O Hf Hf O Hf Hf O O Hf Hf O O O O O O O O O Hf O O Hf Hf O O O O O O O Hf O O O Hf Hf Hf O Hf Hf O O O Hf O O O Hf O O O Hf O Hf O Hf O O O Dy Na O O O Na Na Na O Na Dy Na", "tags": "11101010110011101010101001111111010100000111000000000001100111001111000111221212221211212222211111112212122121221211212111211122221221122111212211111111111111", "positions_angstrom": [[4.29, 4.587, 13.442], [8.42, 7.819, 9.88], [2.373, 2.027, 12.502], [5.884, 2.443, 5.367], [2.822, 1.062, 11.32], [0.564, 1.267, 5.282], [7.059, 0.576, 11.709], [8.22, 1.629, 8.167], [8.952, 5.799, 8.795], [4.015, 5.392, 10.363], [4.979, 0.571, 7.133], [3.121, 4.092, 7.55], [4.235, 0.281, 11.635], [0.646, 7.092, 9.648], [1.734, 4.814, 13.957], [8.508, 2.124, 5.128], [9.528, 0.142, 11.191], [9.2, 8.319, 5.745], [1.29, 8.355, 8.851], [8.0, 7.351, 5.139], [5.626, 1.049, 9.628], [5.835, 0.018, 8.386], [9.653, 6.575, 10.078], [1.862, 1.843, 8.645], [3.276, 1.653, 5.499], [4.222, 7.942, 8.887], [8.298, 2.02, 9.753], [3.408, 4.826, 8.974], [2.806, 5.192, 11.446], [2.939, 5.464, 13.074], [8.913, 2.486, 12.282], [5.604, 3.431, 17.183], [7.012, 6.582, 7.416], [0.564, 5.302, 15.072], [3.934, 6.487, 6.037], [2.827, 8.63, 9.311], [9.583, 1.3, 7.364], [5.411, 6.386, 5.343], [4.66, 1.943, 6.317], [0.157, 7.94, 5.095], [6.974, 6.236, 5.814], [7.328, 1.198, 15.286], [2.996, 1.792, 9.818], [8.448, 1.34, 11.29], [1.915, 0.639, 7.553], [9.534, 1.0, 5.761], [1.792, 3.168, 7.682], [2.84, 7.321, 5.178], [8.152, 7.243, 8.376], [7.395, 0.229, 7.979], [2.162, 9.77, 5.292], [4.149, 7.168, 7.479], [7.429, 4.682, 5.496], [3.195, 5.057, 6.262], [1.643, 8.293, 5.675], [5.409, 2.49, 12.02], [4.545, 6.894, 10.064], [9.048, 9.944, 5.494], [7.467, 2.858, 7.409], [9.689, 4.935, 14.315], [6.85, 4.283, 13.398], [5.586, 1.08, 11.25], [4.41, 3.12, 7.406], [1.981, 0.748, 5.908], [5.536, 4.021, 12.526], [0.527, 1.644, 9.582], [5.451, 9.008, 8.775], [5.392, 4.772, 11.04], [7.337, 3.072, 5.801], [9.196, 7.953, 7.348], [1.437, 8.235, 7.272], [0.36, 0.179, 10.311], [4.336, 9.532, 14.48], [0.554, 9.011, 19.131], [2.244, 0.558, 22.477], [0.492, 6.956, 22.901], [6.243, 6.199, 17.772], [2.248, 9.804, 20.892], [5.781, 1.018, 17.414], [5.745, 9.812, 20.889], [9.243, 0.559, 22.475], [5.745, 7.284, 21.09], [9.089, 9.811, 18.753], [5.744, 0.561, 22.473], [0.91, 6.9, 15.397], [9.445, 8.633, 17.122], [5.744, 2.034, 21.083], [5.591, 0.156, 15.559], [7.496, 8.398, 21.373], [7.495, 4.516, 22.846], [5.744, 5.811, 22.478], [0.496, 3.144, 21.375], [3.996, 4.515, 22.849], [0.573, 3.308, 19.121], [2.864, 8.244, 14.816], [0.364, 2.562, 17.124], [5.641, 9.109, 16.969], [0.796, 6.225, 18.657], [2.436, 8.541, 17.152], [4.024, 6.838, 15.792], [0.495, 4.514, 22.846], [9.245, 7.28, 21.08], [4.011, 0.625, 19.047], [7.498, 6.958, 22.9], [7.443, 8.667, 19.248], [7.495, 3.148, 21.372], [2.245, 7.277, 21.087], [0.534, 4.65, 16.543], [3.993, 8.396, 21.376], [7.53, 2.136, 17.644], [7.495, 9.766, 22.848], [0.493, 9.763, 22.843], [4.081, 1.491, 15.598], [2.245, 2.027, 21.085], [3.801, 5.808, 18.589], [3.949, 3.359, 19.28], [3.992, 6.957, 22.905], [5.839, 10.028, 18.848], [9.246, 2.03, 21.085], [2.987, 7.043, 13.237], [7.35, 3.465, 19.177], [2.087, 4.67, 18.725], [3.994, 3.147, 21.374], [4.644, 7.347, 17.545], [9.515, 1.005, 17.656], [2.429, 9.906, 18.736], [2.244, 5.807, 22.478], [5.744, 4.562, 20.891], [3.994, 1.707, 22.901], [3.996, 9.765, 22.85], [5.616, 4.624, 18.777], [7.494, 1.708, 22.898], [9.242, 9.807, 20.89], [2.459, 3.402, 17.15], [3.902, 2.092, 17.602], [9.246, 4.557, 20.889], [0.494, 1.705, 22.904], [4.116, 8.602, 19.206], [0.624, 7.623, 17.323], [1.927, 0.939, 17.51], [9.244, 5.81, 22.472], [7.528, 0.668, 19.087], [0.496, 8.393, 21.372], [2.247, 4.556, 20.893], [1.677, 10.404, 11.195], [0.25, 2.019, 15.145], [8.618, 2.968, 14.462], [8.298, 6.082, 13.099], [1.478, 9.676, 14.661], [9.558, 5.721, 11.378], [0.288, 9.567, 9.172], [9.216, 4.949, 18.671], [0.423, 3.925, 12.083], [7.836, 4.291, 10.172], [8.842, 3.291, 16.698], [9.817, 10.271, 15.484], [2.175, 1.154, 14.514], [5.28, 4.908, 15.481]]}, "structure_after_r2SCAN": {"cell_angstrom": [10.5, 10.5, 28.0], "elements": "O O O O Si O O Si O Si O Si O O O O O Si Si O O Si Si Si O Si O O O Si O O O Si Si O O O Si O Si O O Si O Si O O Si O O O O O Si O O O O O O Si O Si Si O O O Si O O Si O O Hf O O O O O Hf O Hf Hf O O O Hf Hf O Hf Hf O O Hf Hf O O O O O O O O O Hf O O Hf Hf O O O O O O O Hf O O O Hf Hf Hf O Hf Hf O O O Hf O O O Hf O O O Hf O Hf O Hf O O O Dy Na O O O Na Na Na O Na Dy Na", "tags": "11101010110011101010101001111111010100000111000000000001100111001111000111221212221211212222211111112212122121221211212111211122221221122111212211111111111111", "positions_angstrom": [[4.352, 4.763, 13.379], [8.432, 7.825, 9.875], [2.372, 2.133, 12.457], [5.884, 2.443, 5.367], [2.834, 1.126, 11.321], [0.564, 1.267, 5.282], [7.074, 0.619, 11.709], [8.22, 1.629, 8.167], [8.963, 5.806, 8.786], [4.019, 5.416, 10.323], [4.979, 0.571, 7.133], [3.121, 4.092, 7.55], [4.251, 0.367, 11.639], [0.668, 7.094, 9.618], [1.796, 5.011, 13.921], [8.508, 2.124, 5.128], [9.555, 0.176, 11.231], [9.2, 8.319, 5.745], [1.304, 8.372, 8.852], [8.0, 7.351, 5.139], [5.635, 1.06, 9.624], [5.835, 0.018, 8.386], [9.678, 6.585, 10.057], [1.862, 1.843, 8.645], [3.276, 1.653, 5.499], [4.228, 7.957, 8.877], [8.311, 2.009, 9.74], [3.391, 4.855, 8.949], [2.818, 5.258, 11.41], [2.989, 5.632, 13.013], [8.93, 2.585, 12.188], [5.634, 3.752, 16.998], [7.012, 6.582, 7.416], [0.597, 5.553, 14.969], [3.934, 6.487, 6.037], [2.843, 8.665, 9.292], [9.583, 1.3, 7.364], [5.411, 6.386, 5.343], [4.66, 1.943, 6.317], [0.157, 7.94, 5.095], [6.974, 6.236, 5.814], [7.387, 1.417, 15.081], [3.005, 1.816, 9.8], [8.469, 1.371, 11.282], [1.915, 0.639, 7.553], [9.534, 1.0, 5.761], [1.792, 3.168, 7.682], [2.84, 7.321, 5.178], [8.152, 7.243, 8.376], [7.395, 0.229, 7.979], [2.162, 9.77, 5.292], [4.149, 7.168, 7.479], [7.429, 4.682, 5.496], [3.195, 5.057, 6.262], [1.643, 8.293, 5.675], [5.466, 2.555, 12.045], [4.561, 6.914, 10.046], [9.048, 9.944, 5.494], [7.467, 2.858, 7.409], [9.742, 5.174, 14.193], [6.909, 4.462, 13.253], [5.606, 1.148, 11.249], [4.41, 3.12, 7.406], [1.981, 0.748, 5.908], [5.562, 4.122, 12.466], [0.532, 1.648, 9.582], [5.467, 9.006, 8.758], [5.391, 4.767, 10.949], [7.337, 3.072, 5.801], [9.196, 7.953, 7.348], [1.437, 8.235, 7.272], [0.383, 0.196, 10.339], [4.311, 9.811, 14.356], [0.576, 9.36, 18.922], [2.26, 0.915, 22.282], [0.507, 7.313, 22.706], [6.241, 6.513, 17.537], [2.263, 10.161, 20.698], [5.83, 1.33, 17.216], [5.76, 10.169, 20.694], [9.259, 0.916, 22.28], [5.76, 7.642, 20.895], [9.095, 10.133, 18.575], [5.76, 0.918, 22.278], [0.947, 7.148, 15.256], [9.451, 8.966, 16.929], [5.76, 2.392, 20.888], [5.623, 0.457, 15.382], [7.511, 8.755, 21.178], [7.51, 4.873, 22.651], [5.76, 6.168, 22.283], [0.511, 3.501, 21.18], [4.011, 4.872, 22.654], [0.602, 3.626, 18.941], [2.871, 8.484, 14.628], [0.377, 2.85, 16.975], [5.666, 9.415, 16.786], [0.824, 6.583, 18.452], [2.486, 8.842, 16.965], [4.033, 7.106, 15.616], [0.51, 4.871, 22.651], [9.26, 7.637, 20.885], [4.02, 0.969, 18.819], [7.513, 7.315, 22.705], [7.45, 8.996, 19.048], [7.511, 3.505, 21.177], [2.26, 7.634, 20.892], [0.534, 4.928, 16.451], [4.009, 8.753, 21.182], [7.544, 2.458, 17.512], [7.51, 10.123, 22.653], [0.508, 10.12, 22.648], [4.141, 1.808, 15.409], [2.26, 2.384, 20.89], [3.812, 6.146, 18.417], [3.974, 3.7, 19.077], [4.008, 7.314, 22.71], [5.857, 10.353, 18.659], [9.261, 2.387, 20.89], [3.031, 7.221, 13.08], [7.367, 3.817, 18.992], [2.097, 5.005, 18.516], [4.009, 3.504, 21.18], [4.642, 7.67, 17.356], [9.522, 1.331, 17.511], [2.454, 10.236, 18.532], [2.26, 6.164, 22.283], [5.759, 4.92, 20.696], [4.009, 2.064, 22.706], [4.011, 10.122, 22.655], [5.627, 4.961, 18.59], [7.509, 2.066, 22.703], [9.258, 10.164, 20.695], [2.483, 3.71, 16.957], [3.953, 2.439, 17.394], [9.261, 4.914, 20.694], [0.51, 2.062, 22.709], [4.13, 8.947, 19.012], [0.643, 7.983, 17.134], [1.937, 1.226, 17.228], [9.26, 6.167, 22.277], [7.536, 1.0, 18.942], [0.511, 8.75, 21.177], [2.262, 4.913, 20.699], [1.71, 10.447, 11.209], [0.236, 2.301, 14.982], [8.659, 3.209, 14.342], [8.326, 6.346, 13.033], [1.436, 9.876, 14.54], [9.611, 5.738, 11.362], [0.304, 9.573, 9.209], [9.245, 5.287, 18.46], [0.527, 3.984, 12.11], [8.026, 4.263, 10.42], [8.848, 3.59, 16.534], [9.717, 10.576, 15.28], [2.167, 1.346, 14.518], [5.465, 5.299, 15.332]]}, "notes_on_the_results": {"known_limit": "Where our DFT code holds a lanthanide's 4f shell in the core, it uses pslibrary's PAW files with an added f projector. That projector was set by agreement with VASP, so a repeat in VASP isn't wholly independent. "}, "run_times": ["melt and quench of 2 cells with the learned potential PET-MAD, 64 runs (158 atoms): 2,603 to 5,170 s each on 4 vCPUs (AMD EPYC, Intel Xeon).", "r²SCAN relaxation in our DFT code, 127 runs (158 atoms): 119 to 779 s each on 16 vCPUs (AMD EPYC, Intel Xeon).", "HSE06 single point in our DFT code, 4 runs (158 atoms): 431 to 1,361 s each on 16 vCPUs (AMD EPYC, Intel Xeon)."]}